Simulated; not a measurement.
{"formula": "MgRh", "space_group": "Pm-3m", "property": "plasma frequency and Fermi velocity", "method": {"name": "r²SCAN", "program": "The DFT code and BoltzTraP2 26.3.1", "known_error": "In our tests on 28 metals, its plasma frequencies missed the measured ones by 13% in the median and were mostly too high, most of all in the magnets Fe and FeSn, at 1.7 and 2.6 times the measured."}, "notes": ["BoltzTraP2 interpolated the bands from 231 irreducible k-points. The sums over the Fermi surface are at 300 K, without spin–orbit coupling. The plasma frequency is Drude's, unscreened. All electrons are taken to have one mean free path λ, which isn't calculated. Correlations that make electrons heavier are left out."], "values": {"plasma_frequency_eV": 7.19, "rms_fermi_velocity_1e5_m_per_s": 8.05, "resistivity_times_mean_free_path_1e-16_ohm_m2": 7.74}, "structure": {"cell": {"a": 3.09}, "sites": [["Mg", "1a", 0, 0, 0], ["Rh", "1b", 0.5, 0.5, 0.5]], "relaxed_in": "r²SCAN", "starting_structure": "a measured one from the Crystallography Open Database"}, "ground_state": {"method": "r²SCAN", "program": "dft", "energy_above_hull_meV_per_atom": 0, "magnetic_order": "none"}, "run_times": {"this_property": ["r²SCAN single point with band energies, 3 runs (2 atoms, 1,458 k-points): from 1 s (bands at 110 k-points) to 4 s (bands at 320 k-points) on 4 vCPUs, summing to 8 s.", "BoltzTraP2, band interpolation and Boltzmann transport, 2 runs (2 atoms, 3 bands): 8 s (110 irreducible k-points) and 9 s (231 irreducible k-points) on 4 vCPUs (Intel Xeon).", "Together these used 1.7 vCPU-minutes."]}}